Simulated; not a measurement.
{"formula": "LaAgZnAl2", "space_group": "I-4m2", "property": "plasma frequency and Fermi velocity", "method": {"name": "r²SCAN", "program": "The DFT code and BoltzTraP2 26.3.1", "known_error": "In our tests on 28 metals, its plasma frequencies missed the measured ones by 13% in the median and were mostly too high, most of all in the magnets Fe and FeSn, at 1.7 and 2.6 times the measured."}, "notes": ["BoltzTraP2 interpolated the bands from 180 irreducible k-points. The sums over the Fermi surface are at 300 K, without spin–orbit coupling. The plasma frequency is Drude's, unscreened. All electrons are taken to have one mean free path λ, which isn't calculated. Correlations that make electrons heavier are left out."], "values": {"plasma_frequency_eV": 5.36, "rms_fermi_velocity_1e5_m_per_s": 7.83, "resistivity_times_mean_free_path_1e-16_ohm_m2": 13.9, "lowest_plasma_frequency_eV": 5.1, "highest_plasma_frequency_eV": 5.85, "resistivity_times_mean_free_path_along_best_axis_1e-16_ohm_m2": 11.6, "resistivity_times_mean_free_path_along_worst_axis_1e-16_ohm_m2": 15.3}, "structure": {"cell": {"a": 4.425, "c": 10.649}, "sites": [["La", "2a", 0, 0, 0], ["Ag", "2c", 0, 0.5, 0.25], ["Zn", "2d", 0, 0.5, 0.75], ["Al", "4e", 0, 0, 0.3786]], "relaxed_in": "r²SCAN", "starting_structure": "a calculated one from the Alexandria database"}, "ground_state": {"method": "r²SCAN", "program": "dft", "energy_above_hull_meV_per_atom": 39, "magnetic_order": "none"}, "notes_on_the_results": {"notes": ["The plasma frequency is 5.10 eV in the ab plane and 5.85 along c, with a root mean square of 5.36. On their own k-mesh, these sums have 0.37 states per eV and atom at the Fermi level.", "The resistivity times λ is 15.3 × 10⁻¹⁶ Ω m² in the ab plane and 11.6 along c, with a harmonic mean of 13.9."]}, "run_times": {"this_property": ["r²SCAN single point with band energies, 3 runs (5 atoms, 512 k-points): from 11 s (bands at 89 k-points) to 23 s (bands at 320 k-points) on 4 vCPUs (AMD EPYC), summing to 50 s.", "BoltzTraP2, band interpolation and Boltzmann transport, 2 runs (5 atoms, 3 bands): 7 s (89 irreducible k-points) and 8 s (180 irreducible k-points) on 4 vCPUs (AMD EPYC).", "Together these used 4.3 vCPU-minutes."]}}